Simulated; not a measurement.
{"fragment": "SiH3CH3", "formula": "SiCH6", "covered_by": "CH2CHCH2*, 2 in the cell, or 1.7 a nm²", "face": "NiSi(111)", "about": "Part of a network of reactions for the thermal atomic layer deposition of NiSi on itself. The slab was cut from the crystal at rev-vdW-DF2's lattice (a = 5.156, b = 3.364, c = 5.600 Å), and is 8.2 Å thick, with its lowest 57% of atoms held and Ni and Si outermost. In rev-vdW-DF2 it had the lowest surface energy, by only 1 to 3%, of 39 endings of 9 low-index faces that aren't polar, each in its smallest cell, at chemical potentials midway between those of the film's equilibria with its two neighbouring solids. In rev-vdW-DF2's tests of this slab with Cl, CO and an adatom, a finer k-mesh than the energies' moved an energy of adsorption by up to 0.01 eV (0.8%), a wider cell (where the site was the same) by 0.009 eV (0.7%), and more held layers by 0.03 eV (2.3%), where the percentages are of those energies' mean size.", "method": "Plane-wave PAW DFT in our DFT code. rev-vdW-DF2 made the structures and vibrations, from starts that learned potentials proposed, and r²SCAN+rVV10, optB88-vdW and RPBE are single points on those structures. optB88-vdW is close kin to rev-vdW-DF2, so their agreement shows little. RPBE has no dispersion, so it binds large fragments too weakly, to the slab and to each other. A star marks what is adsorbed. Energies are electronic, with no zero-point energy unless they say so. PET-MAD ran with D3 dispersion. The slab is Ni42Si48, with its lowest 51 atoms held, in a cell of 1.16 nm² by 25 Å, with a dipole correction. Its k-mesh is 2×2 shifted for structures and 3×3 shifted for energies, which are extrapolated from a Gaussian smearing of 0.2 eV. Each energy had a search for lower electronic states. rev-vdW-DF2's also tested for a magnet, and the other methods have spin only where it found one. In a bond or a structure the slab's atoms are marked (s) and the layer's (l), and z is from the slab's highest atom under the layer alone. Atoms count as bonded within 1.22 times the sum of their covalent radii plus 0.1 Å, and hollows of different stacking aren't told apart. Wavenumbers are with the slab held still, so by the reduced mass the stretch of a bond to one of its atoms is too low, by up to about half where that atom is much the lighter. The layer is held still too, so the stretch of a heavy atom's bond to one of its light atoms can be several times too low. The layer's copies are spectators, and whatever the equation names is added to them. Every structure has that same count, which stay whole on the slab but are arranged anew, and its energy is taken against the layer alone, as its own search arranged it, which needn't be the lowest way. What is added can squeeze the spectators into the rest of a small cell, which can cost more than on a wide face at this coverage. Only a metal atom that is added, bare or in a complex, may bond to spectators, and not if one of its ligands is their like. Any other bond to one counts as another species, and so as another step. Whether such a layer would form, or last at a process's temperature, isn't tested here.", "the_layer_alone_in_rev-vdW-DF2": {"copies_by_their_bonds": {"C to 1 Si (×3)": 2}}, "known_errors": ["Against 9 binding energies of H, O and small molecules on Ru, Rh and Ir, derived from measurements, the mean absolute error was 0.33 eV (29% of the mean size) in rev-vdW-DF2, 0.49 (43%) in r²SCAN+rVV10, 0.33 (29%) in optB88-vdW and 0.29 (25%) in RPBE. In rev-vdW-DF2, all of them were too strong. RPBE's error is mostly that of NH₃ and two alkanes, which it binds too weakly or not at all. In rev-vdW-DF2, 7 differences between them of over 0.2 eV (0.61 on average) were 25% off, and 100% had the right sign. So rev-vdW-DF2 missed our pass mark (0.2 eV and 25%, with differences under 50% off and 85% right in sign). Trends between faces are barely tested. No measured case had a halogen, a precursor or a large ligand, or was on Mo or a compound.", "That check is of clean faces. Among spectators only two values were checked, water's binding among O on Ru and CO's barrier to burning among O on Rh (with 0.44 of a layer, against the measured 0.5), and the mean absolute error was 0.18 eV (20% of the mean size) in rev-vdW-DF2, 0.33 (37%) in r²SCAN+rVV10, 0.18 (21%) in optB88-vdW and 0.27 (30%) in RPBE. These are too few for a pass.", "A lower arrangement may exist. A fragment that is no step's reactant has seldom had such a start.", "Of 161 random states and tops on covered faces, a search twice as long from another seed found one lower by over 0.1 eV for 29 (18%), by 1.12 eV at most, and only a higher one for 25. It found one for 1 of the 2 that had none.", "In 14 random cases with no spin in the narrower cells, VASP's r²SCAN+rVV10 gave the saddles' heights over their two ends within 0.008 eV of this program's on average (1.0% of their mean size), and 0.04 eV at worst."], "search": "The learned potential PET-MAD relaxed 56 starts, and then 48 changes to the lowest. The starts brought the free molecule down onto the layer or into a hole in it, or took its poses from the clean face, so a lower form may lie behind a barrier. Some were set aside, as it broke up (3 starts). Another learned potential relaxed the lowest again. DFT relaxed 6 of the proposed structures.", "reaction": "SiH3CH3(g) → SiH3CH3*", "its_energy_eV": {"covered": {"rev-vdW-DF2": -0.35, "r²SCAN+rVV10": -0.38, "optB88-vdW": -0.42, "RPBE": 0.22, "range": "0.64 eV, 187% of their mean size (0.07 eV without RPBE)", "signs": "differ, but only by RPBE's"}, "clean": {"rev-vdW-DF2": -0.38, "r²SCAN+rVV10": -0.42, "optB88-vdW": -0.42, "RPBE": 0.15}}, "rise_from_the_clean_face_eV": {"rev-vdW-DF2": 0.02, "r²SCAN+rVV10": 0.03, "optB88-vdW": 0.0, "RPBE": 0.07, "range": "0.07 eV, of values near zero (0.03 eV without RPBE)", "signs": "too near zero to tell"}, "entrance": "PET-MAD pressed the molecule through the layer onto the slab and lifted it off in several ways, and DFT relaxed only the highest point of the lowest one or two, with the height of its centre held and springs that keep its bonds from stretching far, which can raise it. A point whose layer then moved by over 0.8 Å is passed over, so the easiest way in may be lower. It lay 3.3 Å from the slab, and at -0.22 eV against the free molecule in rev-vdW-DF2. So no clear barrier over the gas was seen, but the potential may hide one further in.", "in_rev-vdW-DF2": {"bonded": "no bond to the slab", "bonded_on_the_clean_face": "no bond to the slab", "bonds_to_the_slab_Å": "none, and the nearest contact is 2.22 Å", "own_bonds_Å": {"C1–H2": 1.1, "C1–H3": 1.1, "C1–H4": 1.1, "C1–Si5": 1.87, "Si5–H6": 1.52, "Si5–H7": 1.5, "Si5–H8": 1.49}, "bader_charge_e": -0.02, "bader_charges_e": {"C1": -0.72, "H2": 0.02, "H3": 0.02, "H4": 0.01, "Si5": 2.64, "H6": -0.66, "H7": -0.66, "H8": -0.66}, "work_function_eV": {"the_layer_alone": 4.2, "with_it": 4.0}, "wavenumbers_cm-1": "40 53 58 62 79 111 209 499 507 684 831 855 858 890 916 1235 1400 1404 1938 2144 2159 2937 3015 3019", "to_the_nearest_spectators_Å": ["H2–H(l) 2.51", "H4–H(l) 2.65"], "structure_Å": "C1 0.00 0.00 3.40; H2 -0.78 -0.34 2.70; H3 -0.35 -0.17 4.43; H4 0.14 1.08 3.25; Si5 1.60 -0.92 3.06; H6 2.09 -0.65 1.65; H7 2.69 -0.47 3.98; H8 1.43 -2.40 3.19; H(l) -2.27 1.66 2.46; H(l) 1.86 2.48 1.81"}, "run_times": ["a search for a fragment's layers with the learned potential PET-MAD (154 atoms): 4,420 s on 16 vCPUs (AMD EPYC).", "anneals by molecular dynamics, and relaxations with a learned potential, and not DFT (106 atoms): 54 s on one shared H100.", "relaxations with a learned potential, and not DFT, 2 runs (106 to 114 atoms): 1 s each on one shared H100.", "rev-vdW-DF2 relaxation of a slab in our DFT code, 9 runs (106 to 114 atoms): 80 to 399 s each on 16 vCPUs (AMD EPYC, Intel Xeon).", "rev-vdW-DF2 single point on a slab in our DFT code, with a search for lower electronic states, 7 runs (106 to 114 atoms): 37 to 436 s each on 16 vCPUs (AMD EPYC, Intel Xeon).", "a search for a fragment's poses with the learned potential PET-MAD (98 atoms): 425 s on 16 vCPUs (AMD EPYC).", "a search for a fragment's poses among spectators with the learned potential PET-MAD (114 atoms): 807 s on 16 vCPUs (Intel Xeon).", "r²SCAN+rVV10 single point on a slab in our DFT code, with a search for lower electronic states, 4 runs (106 to 114 atoms): 166 to 232 s each on 16 vCPUs (AMD EPYC, Intel Xeon).", "optB88-vdW single point on a slab in our DFT code, with a search for lower electronic states, 4 runs (106 to 114 atoms): 51 to 107 s each on 16 vCPUs (AMD EPYC, Intel Xeon).", "RPBE single point on a slab in our DFT code, with a search for lower electronic states, 4 runs (106 to 114 atoms): 50 to 73 s each on 16 vCPUs (AMD EPYC, Intel Xeon).", "rev-vdW-DF2 force constants of an adsorbate by finite differences in our DFT code, 2 runs (114 atoms): 418 to 481 s each on 16 vCPUs (AMD EPYC).", "rev-vdW-DF2 relaxation with a molecule's height held in our DFT code, with the learned potential PET-MAD choosing the steps, 2 runs (114 atoms): 142 to 228 s each on 16 vCPUs (AMD EPYC, Intel Xeon)."]}